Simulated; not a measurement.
{"formula": "SrLa2Co3O9", "space_group": "P-1", "property": "orbital make-up of the electronic states", "method": {"name": "r²SCAN+U (U = 2.3 eV on Co), with Löwdin's projections of the states", "program": "our DFT code", "known_error": "In our tests on eleven compounds of Cr to Ni, VASP's U, which acts on other orbitals than our DFT code's, gave the d states 1 to 9 points more of the valence edge, in one made the lowest empty state another band's, and moved the d states' centre up by up to 0.4 eV and the anion's p down by up to 0.6 in the five where those were compared, while another choice of orbitals often changes a share by 10 to 60% of itself."}, "notes": ["Our DFT code projects the states on free atoms' orbitals, made orthogonal by Löwdin's method, and our own script averages over energy, so counts and shares are approximate.", "A shell's centre is the mean energy of the middle 80% of its filled states, over all its element's atoms, and its marks are the means around their 10% and 90% points. Its count includes its share of the bonds, so a formally empty shell has one too.", "What a shell has below the lowest energy that is counted, as in the 2s bands of N, O and F, is left out, so its count can be short.", "Energies are from the Fermi level, and states are counted down to −12 eV. A shell may have gaps between its marks, so its centre is a mean and needn't be a level. Weight in a distant band can pull a mark far out, and the centre too.", "The U lowers the filled states of the shell that it acts on and raises the empty ones, so these figures depend on its size.", "Densities of states are of both spins, and are converged to about 5%, except beside narrow peaks and in dips. Those at the Fermi level are averaged over about 0.1 eV, so beside a steep edge they take in its tail.", "The rest of the states lies in shells that aren't named, such as most elements' outer s, or in no orbital, as between the atoms. Most metals' empty p shells aren't projected on, so their neighbours' counts and shares take in part of that weight.", "The empty d shell of Sr is projected on for the shares, and not for the counts.", "The d shells of Sr and La are wide enough to take in part of the neighbours' states, so their weight in the filled states and at the Fermi level can be too high.", "The f shell of La is empty in the free atom, so its count is mixed in from other states, and its weight in the filled states and at the Fermi level depends much on the projection.", "The remaining notes are on the crystal's structure and ground state.", "The crystal's structure is within 0.1 Å of space group P-3.", "r²SCAN+U can choose the wrong magnetic order, or give one to a crystal that really has none."], "caution": "The crystal's structure or ground state is in some doubt; see the notes after the results.", "values": {"filled_shells": {"La 5d": {"electrons_per_atom": 1.1, "centre_eV": -3.08, "lower_mark_eV": -5.5, "upper_mark_eV": -1.2}, "La 4f": {"electrons_per_atom": 0.2, "centre_eV": -2.1, "lower_mark_eV": -4.9, "upper_mark_eV": -0.8}, "Co 3d": {"electrons_per_atom": 7.0, "centre_eV": -3.64, "lower_mark_eV": -6.0, "upper_mark_eV": -0.7}, "O 2p": {"electrons_per_atom": 5.0, "centre_eV": -2.83, "lower_mark_eV": -5.6, "upper_mark_eV": -0.8}}, "states_at_the_fermi_level_per_eV_per_atom": 0.074, "mean_states_per_eV_per_atom_in_ranges_from_the_fermi_level": {"−1.5 to 0 eV": 0.81, "−0.3 to 0 eV": 0.12, "0 to 0.3 eV": 0.066, "0 to 1.5 eV": 0.093}, "shares_at_the_fermi_level_percent": {"O 2p": 61, "Co 3d": 33, "the rest": 5}, "states_at_the_fermi_level_per_eV_per_atom_of_its_element": {"Sr 4d": 0.002, "La 5d": 0.002, "La 4f": 0.001, "Co 3d": 0.12, "O 2p": 0.075}}, "structure": {"cell": {"a": 5.424, "b": 5.418, "c": 6.639, "alpha": 90.15, "beta": 90.05, "gamma": 59.94}, "sites": [["Sr", "1a", 0, 0, 0], ["La", "2i", 0.3335, 0.3328, 0.67], ["Co", "1b", 0, 0, 0.5], ["Co", "2i", 0.3331, 0.3336, 0.1662], ["O", "1c", 0, 0.5, 0], ["O", "1d", 0.5, 0, 0], ["O", "1e", 0.5, 0.5, 0], ["O", "2i", 0.1464, 0.6604, 0.3426], ["O", "2i", 0.191, 0.1438, 0.3389], ["O", "2i", 0.3379, 0.8127, 0.6593]], "relaxed_in": "r²SCAN+U (U = 2.3 eV on Co)", "starting_structure": "a calculated one from the Alexandria database"}, "ground_state": {"method": "r²SCAN+U", "program": "our DFT code", "energy_above_hull_meV_per_atom": 21, "magnetic_order": "ferromagnetic"}, "notes_on_the_results": {"notes": ["Within 1.5 eV of the Fermi level the density of states, per eV and atom and averaged over about 0.1 eV, is highest (1.23) at −1.15 eV. It stays above half of that from −2.58 to −0.38 eV, which reaches beyond those 1.5 eV. Within 1.5 eV of the Fermi level it is lowest (0.064) at +0.10 eV.", "The remaining notes are on the crystal's structure and ground state.", "Another structure of this formula, one from the Materials Project in space group P-1, lies 9 meV per atom below the crystal.", "The electrons with a U may settle in several states, and this is the lowest that a search found in this cell.", "The crystal comes out as a metal with its U, which suits insulators: a U favours moments, and an order of charges or orbitals that would open a gap can be missed."]}, "run_times": {"this_property": ["Our DFT code, r²SCAN+U single point with density of states, 2 runs (15 atoms, 384 k-points, 1,960-point k-mesh for the density of states, spin-polarised): 3.2 to 6.8 min each on 16 vCPUs.", "Of these, the runs added for the analysis of the shells (methods run: r²SCAN+U) used 1.8 vCPU-hours.", "Of these, the runs added for the analysis of the Fermi level (methods run: r²SCAN+U) used 52 vCPU-minutes.", "A calculation may also rest on runs that weren't added for it."]}}